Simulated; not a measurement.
{"formula": "RbFeO2", "space_group": "Pbca", "property": "band gap", "method": {"name": "HSE06, without phonons or spin–orbit coupling", "program": "dft", "known_error": "In our tests on 44 magnetic insulators of 3d metals, HSE06 missed the measured gap, mostly an edge of absorption, by 0.7 eV on average, and was usually too wide."}, "notes": ["HSE06's band edges were sought on its k-mesh, at points where the ground state's bands lie at or near their edges, and where its own levels pointed to a narrower gap. So a place that symmetry doesn't fix is usually taken from those bands, and is only rough.", "Excitations within a partly filled d shell can absorb light far below this gap.", "Coordinates of k are in the reciprocal axes of the conventional cell.", "The remaining notes are on the crystal's structure and ground state.", "r²SCAN+U can choose the wrong magnetic order, or give one to a crystal that really has none."], "structure": {"cell": {"a": 5.713, "b": 11.489, "c": 16.424}, "sites": [["Rb", "8c", 0.1942, 0.2384, 0.1857], ["Rb", "8c", 0.247, 0.0131, 0.5628], ["Fe", "8c", 0.2113, 0.2387, 0.4366], ["Fe", "8c", 0.2448, 0.0062, 0.8116], ["O", "8c", 0.0536, 0.52, 0.2212], ["O", "8c", 0.0854, 0.7123, 0.0191], ["O", "8c", 0.1742, 0.5971, 0.3962], ["O", "8c", 0.1953, 0.1577, 0.8493]], "relaxed_in": "r²SCAN+U (U = 2.5 eV on Fe)", "starting_structure": "a measured one from the Crystallography Open Database"}, "values": {"band_gap_eV": 4.76, "gap_type": "direct", "valence_top_at": "near k = (0.5, 0.17, 0)", "conduction_bottom_at": "near k = (0.5, 0.17, 0)", "least_direct_gap_eV": 4.76, "sizes_of_the_largest_moments_within_atomic_spheres_μB": {"Fe": 3.73}}, "measured": ["Measured: ordered moment 3.925 μB (for Fe, neutron powder diffraction)."], "ground_state": {"method": "r²SCAN+U", "program": "dft", "energy_above_hull_meV_per_atom": 0, "band_gap_eV": 3.66, "magnetic_order": "antiferromagnetic"}, "notes_on_the_results": {"notes": ["The conduction bands are as low at a point near k = (0.33, 0.44, 0.33), to within 0.01 eV."]}, "run_times": {"this_property": ["HSE06 single point with band energies (64 atoms, 4 k-points, bands at 3 k-points, spin-polarised): 1.8 min on 32 vCPUs (AMD EPYC)."]}}